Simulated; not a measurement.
{"formula": "ZrTi", "space_group": "Amm2", "property": "surface energy and work function", "of": {"face": "(1 0 0)", "terminations": ["Zr2Ti3, with Zr3Ti2 at 2.40 Å beneath it as cut", "Zr3Ti2, with Zr2Ti3 at 2.41 Å beneath it as cut"]}, "method": {"name": "r²SCAN on a slab", "program": "dft", "known_error": "In our r²SCAN tests, work functions were 0.2 eV too low on average and up to 0.7 (37 faces of 16 crystals), and five elements' mean surface energies within 21% of measurement; compounds' are untested."}, "notes": ["The surface stress is rough: in our test on one face of a metal, it went from 0.8 to 1.9 N/m with the mesh and the thickness.", "The slab's two sides differ, so its energy and stress are their means, and any pair of numbers is in the order of the terminations.", "The slab is bare and stoichiometric. A learned potential (PET-OMat) chose its cut and starting positions, from which r²SCAN relaxed it, with its middle held. A reconstruction may have been missed, and no other thickness was tried."], "values": {"mean_surface_energy_J_per_m2": 1.9, "work_function_eV": [4.25, 4.25], "mean_tensile_surface_stress_averaged_over_directions_N_per_m": 1.7, "outer_atoms_move_out_from_slab_middle_A": [{"Zr": -0.07, "Ti": -0.06}, {"Zr": {"least": -0.1, "greatest": 0.13}, "Ti": -0.12}]}, "structure": {"cell": {"a": 4.81, "b": 15.959, "c": 5.312}, "sites": [["Zr", "2a", 0, 0, 0], ["Zr", "4d", 0, 0.1936, 0.0351], ["Zr", "4e", 0.5, 0.1883, 0.6546], ["Ti", "2b", 0.5, 0, 0.6532], ["Ti", "4d", 0, 0.0911, 0.5006], ["Ti", "4e", 0.5, 0.0937, 0.1825]], "relaxed_in": "r²SCAN", "starting_structure": "a calculated one from the Open Quantum Materials Database", "slab": {"atoms": 30, "thickness_A": 14.4, "surface_cell": {"a": 5.31, "b": 8.41, "gamma": 71.6}}}, "ground_state": {"method": "r²SCAN", "program": "dft", "energy_above_hull_meV_per_atom": 45, "magnetic_order": "none"}, "notes_on_the_results": {"notes": ["The cut breaks 16.5 Zr–Ti (2.98 to 3.03 Å), 9.4 Ti–Ti (2.92 to 2.94 Å) and 9.4 Zr–Zr (3.12 to 3.14 Å) bonds per nm², for the two new faces together."]}, "run_times": {"this_property": ["The learned potential PET-OMat, first guess at the structure, which DFT may not use (10 atoms): 8 s on 4 vCPUs (Intel Xeon).", "The learned potential PET-OMat, screening and relaxations of candidate slabs, 3 runs (at most 112 atoms): from 21 s (1 face) to 2.5 min (13 faces) on 16 vCPUs (Intel Xeon), summing to 3.7 min.", "r²SCAN relaxation in a fixed cell, 4 runs (cell with vacuum): from 78 s (20 atoms, 56 k-points, 6 steps) to 4.8 min (30 atoms, 49 k-points, 8 steps) on 16 vCPUs (Intel Xeon), summing to 12 min.", "r²SCAN single point, 7 runs: from 28 s (20 atoms, 132 k-points, cell with vacuum) to 3.2 min (30 atoms, 84 k-points, cell with vacuum) on 16 vCPUs, summing to 10 min.", "Together these used 7.1 vCPU-hours.", "These runs were for 4 cuts of its faces together."]}}